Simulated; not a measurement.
{"formula": "Ti3Mn", "space_group": "Cmcm", "property": "magnetic ground state among collinear orders", "method": {"name": "r²SCAN", "program": "dft", "known_error": "On metals of V to Ni other than oxides and halides in our tests, it told rightly whether a magnet has a net moment or is an antiferromagnet in 82 of 96, made strong magnets' net moments 14% too large on average, and gave moments to 13 of 22 that have no magnetic order. Its competing phases and elements may have used any of our builds. Put on one zero, their energies agreed within 0.13 meV per atom in nine of ten, but about one magnetic run in fifty ended in another state."}, "notes": ["The moments are spins alone, and a site's is that within a sphere whose radius is about 0.4 of its atom's shortest bond.", "A label such as Ti1 counts that element's sites, in the structure's order.", "The polarisation is averaged over about 0.1 eV.", "Moments that are too large can reverse the polarisation's sign, as they do in iron.", "In our tests r²SCAN made most magnetic metals' net moments too large, a few by over half. A weak moment can be several times too large, and even a large one may not be real."], "caution": "Some of these results are doubtful; see the notes after them.", "values": {"magnetic_order": "ferrimagnetic", "kind_of_order_is_decided_in_this_method": true, "net_moment_μB_per_formula_unit": 1.18, "magnetisation_T": 0.21, "site_moments_μB": {"Ti1": 1.17, "Ti2": 1.03, "Mn": -3.26}, "spin_polarisation_at_fermi_level_percent": 68, "list_of_orders": [{"order": "the ground state's order (spins opposed in none of the Mn–Mn pairs at 3.16 Å, all of the Mn–Ti1 pairs at 3.18 Å, all at 3.20 Å and all at 4.45 Å)", "energy_meV_per_magnetic_atom": 0}, {"order": "spins opposed in none of the Mn–Mn pairs at 3.16 Å, all of the Mn–Ti1 pairs at 3.18 Å, half at 3.20 Å and all at 4.45 Å", "energy_meV_per_magnetic_atom": 154}, {"order": "spins opposed in all of the Mn–Mn pairs at 3.16 Å, all of the Mn–Ti1 pairs at 3.18 Å, all at 3.20 Å and none at 4.45 Å", "energy_meV_per_magnetic_atom": 246}]}, "structure": {"cell": {"a": 6.405, "b": 9.108, "c": 4.518}, "sites": [["Ti", "4c", 0, 0.1331, 0.25], ["Ti", "8g", 0.2462, 0.3789, 0.25], ["Mn", "4c", 0, 0.6211, 0.25]], "relaxed_in": "r²SCAN", "starting_structure": "a calculated one from the Open Quantum Materials Database"}, "ground_state": {"method": "r²SCAN", "program": "dft", "energy_above_hull_meV_per_atom": 20}, "notes_on_the_results": {"notes": ["By their coarse meshes of k-points, the list's energies can be several meV off.", "Another structure of this formula, one from Alexandria in space group Immm, lies 17 meV per atom below the crystal.", "This is the lowest state found from 26 collinear starts. The list's distances and energies, per Mn, are from rougher runs with fewer k-points, on the structure relaxed from parallel spins. Some spins of a parallel start turned over by themselves, so there is no relaxed parallel state to compare with. The list leaves out further states, from +327 up."]}}